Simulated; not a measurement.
{"formula": "Hf4GaC3", "space_group": "P6_3/mmc", "property": "Bader charges", "method": {"name": "r²SCAN, with Bader's analysis of the density", "program": "our DFT code", "known_error": "In our tests on over 100 crystals, our DFT code's and VASP's mean charges of an element differed by 0.01 e in the median, and by about 0.3 e at most, in perchlorates, where our DFT code's match a calculation with all the electrons."}, "notes": ["Sites are numbered by element in the order of the structure's list, and are given only where an element's atoms differ by 0.05 e or more.", "A Bader charge is not an oxidation state: in a salt it's usually smaller, and in an alloy it also counts how the atoms share the space.", "Our own script averages the atoms' charges, and gives any maximum of the density on a bond between two like atoms of a non-metal or metalloid to those atoms.", "Electrons between the atoms, as in an electride, count as an atom's unless the density has a maximum there.", "The values leave out spin–orbit coupling."], "values": {"mean_charges_e": {"Hf": 1.89, "Ga": -1.11, "C": -2.15}, "charges_of_unlike_sites_e": {"Hf1": 1.76, "Hf2": 2.01}, "mean_basin_volumes_Å3": {"Hf": 12.3, "Ga": 23.9, "C": 14.0}}, "structure": {"cell": {"a": 3.295, "c": 24.458}, "sites": [["Hf", "4e", 0, 0, 0.1591], ["Hf", "4f", "1/3", "2/3", 0.0529], ["Ga", "2c", "1/3", "2/3", 0.25], ["C", "2a", 0, 0, 0], ["C", "4f", "1/3", "2/3", 0.6117]], "relaxed_in": "r²SCAN", "starting_structure": "a calculated one from the Open Quantum Materials Database"}, "ground_state": {"method": "r²SCAN", "program": "our DFT code", "energy_above_hull_meV_per_atom": 0, "magnetic_order": "none"}, "run_times": {"this_property": ["Our DFT code, r²SCAN single point with Bader charges (16 atoms, 450 k-points): 40 s on 4 vCPUs (AMD EPYC)."]}}